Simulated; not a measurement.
{"property": "core-level binding energies and their shifts (XPS)", "molecule": "BiMe3", "molecule_name": "trimethylbismuth", "structure_from": "One conformer of a single free molecule, which r²SCAN+rVV10 in our DFT code relaxed from the learned potential OrbMol's. Some such vapours are largely dimers, and some of these compounds may never have been made.", "series": ["Core levels of compounds of Bi, as free molecules, changing the ligands", "Core levels of the compounds MMe3, as free molecules, changing the central atom M"], "definition": "A binding energy is the energy that takes one electron out of that atom's core shell, with the other electrons relaxed and the nuclei held, as in the main line of an X-ray photoelectron spectrum (XPS). It counts from the vacuum level. A shift is this line less the other, so that a positive one is a higher binding energy. Its initial-state part is the change in the depth of the shell's Kohn–Sham level without a hole, and its final-state part is the rest, which is negative where the hole is better screened. Satellites, multiplets and vibrations are left out.", "method": "Plane-wave PAW DFT in VASP 6.6.1, in r²SCAN, HSE06, RPBE and PBEsol, all on that one structure, with a cutoff of 450 eV, real-space projectors, Gaussian smearing of 0.05 eV and a cube 16 Å wide, with the Coulomb kernel cut off. The PAW files are Bi_d, C and H. Each energy is the difference of two self-consistent total energies, with and without the hole (ΔSCF). The hole is spherical and has no spin, and the rest of the core is frozen. The runs have no spin. The electron leaves the molecule. With a hole the bands' fillings are held, with few or no empty bands, so VASP's warnings of too few bands and of their order are expected. The energy is minimised until a step gains under 3 meV, or for at most 40 steps (twice, if those still gain over 30), in PBEsol from the ground state's orbitals, and then in each other functional from the last one's. That aims at the state which grows out of the ground state, though where the hole pulls an empty level down, electrons can drift into it. Charges are Bader's, from critic2, and count the hole's own. They're only a rough guide to a shift, since a hole makes its atom's basin swell, and the border between two atoms of one element moves easily.", "scale": "The calculation gives only differences, so each functional is made to match one measured line of each element, which no shift depends on: Bi 4f7/2 at 157 eV from the Fermi level in bismuth (as given by the X-Ray Data Booklet), with HSE06 made to match r²SCAN on BiMe3 gas instead; C 1s at 290.84 eV in CH4 gas (as given by Wang and Chong, 2025). ", "known_errors": "Our lab check was on free molecules. r²SCAN missed 90 measured shifts between two gases or two atoms of one by 0.14 eV on average, or 7% of their mean size (HSE06 by 0.16 eV, RPBE by 0.21 eV and PBEsol by 0.17 eV), and by 0.8 at most, and had the right sign in 86 of the 86 of 0.2 eV or more. That met our own marks. It didn't cover all of this molecule's elements. The scale of Bi is set in a metallic crystal, and carries over to other materials less well. On such scales r²SCAN's binding energies of gases were off from measurements by -0.1 to +0.1 eV for Sn, -1.2 to -0.3 eV for Ti, -1.1 to -0.3 eV for Cr, +0.3 to +0.4 eV for Fe and +0.2 to +0.9 eV for Co (at most 0.3%), and no other element was tested. A distance between such a line and another element's has that error too, and shifts between like compounds should be surer. On the molecules by which we chose the PAW files, r²SCAN's shifts differed on average from those of all-electron PySCF, whose whole core relaxes, by 0.07 eV for Bi (2%; 3 molecules; 0.15 eV in the final-state part alone) and 0.05 eV for C (1%; 10 molecules; 0.03 eV in the final-state part alone). A line also depends on its structure: bonds 0.02 Å shorter moved one molecule's Hf 4f by 0.22 eV.", "second_code": "PySCF repeated the shifts on the same structures, also with a spherical hole that has no spin, but always in the line's own shell, and with the whole core relaxed. Its r²SCAN has all electrons, scalar relativity (X2C), and Dyall's triple-zeta basis, with its core functions on the hole's atom. That missed 84 of our check's measured shifts by 0.14 eV on average, or 7%, where VASP's r²SCAN missed them by 0.13.", "lines": [{"line": "Bi 4f7/2", "atom": "Bi1", "which_is": "Bi bonded to 3 C", "atoms_like_it_with_itself": 1, "bond_lengths_ang": {"C": [2.26, 2.26, 2.26]}, "binding_energy_eV": {"r²SCAN": 163.4, "HSE06": 163.4, "RPBE": 163.35, "PBEsol": 163.43}, "in_r²SCAN": {"bader_charge_without_and_with_the_hole_e": [0.92, 1.16]}}, {"line": "C 1s", "atom": "C2", "which_is": "C bonded to 3 H and Bi", "atoms_like_it_with_itself": 3, "bond_lengths_ang": {"H": [1.09, 1.09, 1.09], "Bi": [2.26]}, "binding_energy_eV": {"r²SCAN": 289.49, "HSE06": 289.51, "RPBE": 289.45, "PBEsol": 289.6}, "shifts": [{"from": "free CH4's C bonded to 4 H", "eV": {"r²SCAN": -1.35, "HSE06": -1.33, "RPBE": -1.39, "PBEsol": -1.24}, "initial-state_part_in_r²SCAN_eV": 0.16, "final-state_part_in_r²SCAN_eV": -1.51}], "that_shift_in_PySCF": {"eV": {"r²SCAN": -1.35}}, "in_r²SCAN": {"bader_charge_without_and_with_the_hole_e": [-0.23, -1.17]}}], "agreement_of_the_functionals": {"shifts_whose_sign_they_agree_on": 1, "shifts_whose_sign_they_disagree_on": 0, "their_mean_span": "0.14 eV, or 11% of the shifts' mean size"}, "structure": {"about": "In Å. The atoms with lines are numbered.", "atoms": ["Bi1 0.00 0.00 0.00", "C2 0.90 1.46 1.48", "C -1.32 -0.95 1.58", "H -0.71 -1.15 2.46", "H -1.73 -1.88 1.20", "H -2.13 -0.27 1.83", "H 0.16 2.22 1.73", "H 1.78 1.93 1.05", "H 1.18 0.91 2.38", "C 1.65 -1.51 0.33", "H 1.81 -1.62 1.40", "H 1.36 -2.47 -0.10", "H 2.57 -1.16 -0.15"]}, "run_times": ["a molecule's ground state and core hole in PySCF, in r²SCAN, 2 runs (13 atoms): 118 to 163 s each on 16 vCPUs (AMD EPYC, Intel Xeon)."]}